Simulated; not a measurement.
{"formula": "Ba3Y2O6", "space_group": "I4/mmm", "property": "lattice thermal conductivity", "of": {"temperature_K": 300}, "method": {"name": "harmonic phonons by finite displacements in r²SCAN", "program": "Our DFT code for the forces and phonopy 4.13 for the interpolation, with our own scripts for the force constants and sums", "known_error": "In our tests of r²SCAN, 11 of 136 crystals with a measured structure had an imaginary mode, and in 7 crystals whose lowest mode was at 20i to 73i cm⁻¹, VASP's lay within 9 cm⁻¹ of it."}, "notes": ["Wavevectors q are in the reciprocal axes of the conventional cell.", "The remaining notes are on the crystal's structure and ground state.", "The gap in r²SCAN is typically 20 to 30% too narrow, by our tests."], "caution": "The crystal's structure or ground state is in some doubt; see the notes after the results.", "structure": {"cell": {"a": 4.374, "c": 21.475}, "sites": [["Ba", "2a", 0, 0, 0], ["Ba", "4e", 0, 0, 0.1828], ["Y", "4e", 0, 0, 0.3987], ["O", "4e", 0, 0, 0.3001], ["O", "8g", 0, 0.5, 0.0826]], "relaxed_in": "r²SCAN", "starting_structure": "a calculated one from the Materials Project"}, "values": {"conductivity_W_per_m_K": null}, "ground_state": {"method": "r²SCAN", "program": "our DFT code", "energy_above_hull_meV_per_atom": 48, "magnetic_order": "none"}, "notes_on_the_results": {"notes": ["No conductivity was calculated, since the Boltzmann equation needs every phonon to be real.", "There are imaginary modes at 2 of the 4 wavevectors that were calculated. The lowest calculated mode is 83i cm⁻¹ at q = (1/2, 1/2, 0). It has 84% of its kinetic energy on O and 14% on Ba. O moves furthest. So the crystal would distort at 0 K, unless zero-point motion prevents it. Heat can make such a structure stable, which harmonic phonons can't show.", "The remaining notes are on the crystal's structure and ground state.", "Learned potentials relaxed some other structures of this formula and put them higher, and DFT didn't calculate them, so one may still be lower."]}, "run_times": {"this_property": ["Our DFT code, r²SCAN single point, 11 runs (11 atoms, 72 k-points): 10 to 21 s each on 4 vCPUs (AMD EPYC), summing to 3.2 min.", "Our DFT code, r²SCAN single point, 23 runs (22 atoms, 36 k-points): 9 to 17 s each on 16 vCPUs (AMD EPYC), summing to 4.6 min.", "Our DFT code, r²SCAN DFPT permittivity and Born charges with their ground state (11 atoms, 72 k-points, further k-points of its own for the field's response): 8 s on 16 vCPUs (AMD EPYC).", "phonopy, phonon spectrum and thermal properties from given force constants (11 atoms): 3 s on 4 vCPUs (AMD EPYC).", "phonopy, phonon density of states from given force constants (11 atoms): 2 s on 4 vCPUs (AMD EPYC).", "Together these used 89 vCPU-minutes."]}}